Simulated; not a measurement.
{"formula": "Mn2NiN", "space_group": "P6_3/mmc", "property": "optical response and colour of a metal", "method": {"name": "r²SCAN", "program": "dft", "known_error": "In our tests on 21 metals, its reflectance near 633 nm missed the measured one by 4 percentage points in the median, but by 19 to 28 in copper, TiN and AuAl₂, and in an earlier test by 38 in VN."}, "notes": ["The spectrum is that of independent particles, without local fields or spin–orbit coupling. The free electrons' damping isn't calculated, but taken as 0.1 eV. The transitions between bands are smeared by 0.1 eV, and their lifetimes, which would smooth peaks and dips, are left out.", "A reflectance is a flat surface's at normal incidence, and the colour is that of its mirror reflection in daylight. They and ε are means over polarisations. The film is free-standing and has that mean ε, and the sunlight is AM1.5G. The sphere is far smaller than the wavelength, and a value for a range is a mean over photon energy.", "These are the figures of the magnetic order that is given, and can change much with that order. The plasma energy and colour can be far off if the moments are false. Its magnetic order, with its orbitals, has less symmetry than the structure, and so adds to any difference between polarisations. Domains, or warmth, would average that part out.", "The lowest plasmon is taken as the first energy at which ε₁ rises through zero with an ε₂ under 2, or under 5 if that zero is sharp. The strongest peak of energy loss can lie far higher. Over 8 eV ε₁ often grazes zero, so the plasmon can be many eV wide, and another zero could have counted. Its energy hasn't been tested against measurement.", "The remaining notes are on the crystal's structure and ground state.", "r²SCAN can give a metal moments that are too large, or that the real one lacks, and can choose the wrong order.", "r²SCAN's large moments on Mn made several metals' volumes over 5% too large in our tests."], "caution": "The crystal's structure or ground state is in some doubt; see the notes after the results.", "values": {"unscreened_plasma_energy_of_free_electrons_eV": 3.21, "polarisation_of_plasmon_and_onset": "across c", "lowest_plasmon_eV": 10.62, "interband_onset_eV": null, "reflectance_percent": {"450 nm": 50, "550 nm": 53, "633 nm": 57, "650 nm": 57}, "permittivity_at_633_nm": {"ε1": -2.3, "ε2": 21}, "interband_ε2": {"0.5 eV": 70, "0.75 eV": 56, "1 eV": 37, "1.25 eV": 28, "1.5 eV": 24, "2 eV": 21, "3 eV": 14, "5 eV": 7.3}, "plasmonic_quality_−ε1/ε2_at_633_nm": 0.11, "colour_CIELAB": {"L*": 78, "a*": 2, "b*": 4, "C*": 5}, "sunlight_absorbed_by_an_opaque_piece_percent": 42, "daylight_through_a_10_nm_film_percent": 25, "width_of_hyperbolic_range_eV": null, "absorption_of_a_small_sphere_in_water_um2_per_um3": {"400 to 700 nm": 16, "700 to 1350 nm": 5.2}, "mean_interband_ε2_from_800_to_2500_nm": 41}, "structure": {"cell": {"a": 2.82, "c": 12.559}, "sites": [["Mn", "4f", "1/3", "2/3", 0.5957], ["Ni", "2c", "1/3", "2/3", 0.25], ["N", "2a", 0, 0, 0]], "relaxed_in": "r²SCAN", "starting_structure": "a calculated one from the Open Quantum Materials Database"}, "ground_state": {"method": "r²SCAN", "program": "dft", "energy_above_hull_meV_per_atom": 127, "magnetic_order": "antiferromagnetic"}, "notes_on_the_results": {"notes": ["The free electrons' plasma energy is 3.21 eV (3.5 across c and 2.6 along c). The plasmon is given for light polarised across c, where the crystal conducts best. That polarisation's ε₁ first rises through zero at 1.38 eV, but with an ε₂ of 23 that is too damped to count as a plasmon. The lowest zero that is sharp, or has little loss, is the plasmon at 10.62 eV.", "For light polarised across c, the ε₂ of the transitions between bands is already over 1 at 0.3 eV, the lowest energy that is looked at, so no onset is given. A clear window, in which it stays under 1 just above the plasmon, is looked for only where the plasmon lies under 5 eV.", "At 633 nm, depending on the polarisation, the reflectance runs from 55 to 61%, a contrast of 6 points.", "The absorption of a small sphere of it in water has no strong, clear peak between 0.5 and 5 eV, but rises to 68 μm² per μm³ by 5 eV. The sphere's plasmon needs ε₁ near −3.5 and a small ε₂.", "From 0.3 eV, the lowest energy that is looked at, to 1.13 eV, ε₁ is negative for one polarisation and positive for another, and that is the widest of several such stretches. But to count as hyperbolic it has to be larger in size than ε₂ in both, and no such range is 0.05 eV wide. Within that stretch it comes nearest at 0.39 eV, where ε is −56 + 79i across c and 37 + 107i along c.", "The order of its spins splits polarisations that the structure makes alike, so its contrast between polarisations and any hyperbolic range may owe something to that order, and aren't given as values.", "The remaining notes are on the crystal's structure and ground state.", "In its magnetic order, a distortion strains the crystal by up to 0.5% and shifts atoms by up to 0.06 Å, which is averaged out in the structure that is given."]}, "run_times": {"this_property": ["r²SCAN single point with independent-particle optics (16 atoms, 504 k-points, 252-point k-mesh for the optics, 226 bands, k·p interpolation between the k-points, spin-polarised): 1.8 min on 16 vCPUs (AMD EPYC)."]}}